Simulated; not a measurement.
{"formula": "Sn6SiO8", "space_group": "F-43m", "property": "Bader charges", "method": {"name": "r²SCAN, with Bader's analysis of the density", "program": "our DFT code", "known_error": "In our tests on over 100 crystals, our DFT code's and VASP's mean charges of an element differed by 0.01 e in the median, and by about 0.3 e at most, in perchlorates, where our DFT code's match a calculation with all the electrons."}, "notes": ["Sites are numbered by element in the order of the structure's list, and are given only where an element's atoms differ by 0.05 e or more.", "A Bader charge is not an oxidation state: in a salt it's usually smaller, and in an alloy it also counts how the atoms share the space.", "Our own script averages the atoms' charges, and gives any maximum of the density on a bond between two like atoms of a non-metal or metalloid to those atoms.", "The values leave out spin–orbit coupling.", "The remaining notes are on the crystal's structure and ground state.", "The gap in r²SCAN is typically 20 to 30% too narrow, by our tests."], "caution": "The crystal's structure or ground state is in some doubt; see the notes after the results.", "structure": {"cell": {"a": 10.359}, "sites": [["Sn", "24f", 0.241, 0, 0], ["Si", "4c", 0.25, 0.25, 0.25], ["O", "16e", 0.158, 0.158, 0.158], ["O", "16e", 0.8965, 0.8965, 0.8965]], "relaxed_in": "r²SCAN", "starting_structure": "a calculated one from the Open Quantum Materials Database"}, "values": {"mean_charges_e": {"Sn": 1.37, "Si": 3.29, "O": -1.44}, "charges_of_unlike_sites_e": {"O1": -1.56, "O2": -1.32}, "mean_basin_volumes_Å3": {"Sn": 24.2, "Si": 2.9, "O": 15.7}}, "ground_state": {"method": "r²SCAN", "program": "our DFT code", "energy_above_hull_meV_per_atom": 54, "magnetic_order": "none"}, "notes_on_the_results": {"notes": ["The remaining notes are on the crystal's structure and ground state.", "Another structure of this formula, a measured one (COD 9010609) in space group P6_3mc, lies 9 meV per atom below the crystal."]}, "run_times": {"this_property": ["Our DFT code, r²SCAN single point with Bader charges (15 atoms, 5×5×5 k-mesh): 17 s on 4 vCPUs (AMD EPYC)."]}}